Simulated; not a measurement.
{"formula": "C8H7IO2Ru", "space_group": "P-1", "property": "relaxed structure and formation energy", "method": {"name": "r²SCAN+rVV10", "program": "dft", "known_error": "On molecular and organic crystals with hydrogen in our tests, none with a Hubbard U, it put 14 formation energies 0.1 eV per atom below their measured enthalpies, and made volumes 5% too small, on average. Its competing phases and elements may have used any of our builds. Put on one zero, their energies agreed within 0.13 meV per atom in nine of ten, but about one magnetic run in fifty ended in another state."}, "notes": ["A learned potential took the relaxation's first steps, and DFT finished it. No distortion of lower symmetry was looked for, except any that an order of spins or orbitals brings, so the crystal may be unstable against one.", "The values with spin–orbit coupling rest on a further run, with no atom moved. All the others leave it out.", "The hull is built from a list of measured and predicted phases of these elements, in the same method. Most of those were relaxed by a learned potential and then loosely by DFT, which in a few left the potential's cell as it was.", "In our tests the cohesive energies of 22 transition metals missed by 0.4 eV per atom on average, and a compound carries its elements' errors in proportion.", "The formation energy leaves out zero-point energy, which matters with so much hydrogen.", "The cohesive energy is relative to free atoms, and not to free molecules.", "An organic compound can lie far above the hull and still keep, since its bonds change only over high barriers.", "The groups are judged by their atoms' distances, and leave out bonds to metals.", "A label such as H1 counts that element's sites, in the structure's order.", "Our list of phases has no other structure of this formula, so none was compared.", "In a crystal of molecules, the gap in r²SCAN+rVV10 was typically 35 to 45% narrower than by G₀W₀ in our tests."], "structure": {"cell": {"a": 6.808, "b": 7.354, "c": 9.906, "alpha": 93.11, "beta": 95.58, "gamma": 107.79}, "sites": [["Ru", "2i", 0.0298, 0.2257, 0.23], ["H", "2i", 0.1656, 0.7961, 0.2979], ["H", "2i", 0.1628, 0.8984, 0.4643], ["H", "2i", 0.2667, 0.2803, 0.5088], ["H", "2i", 0.3272, 0.0541, 0.1051], ["H", "2i", 0.3534, 0.5751, 0.3477], ["H", "2i", 0.3861, 0.4322, 0.0978], ["H", "2i", 0.4005, 0.8931, 0.4076], ["C", "2i", 0.0972, 0.7247, 0.9331], ["C", "2i", 0.1297, 0.6629, 0.6716], ["C", "2i", 0.2491, 0.9108, 0.3763], ["C", "2i", 0.2836, 0.1024, 0.3244], ["C", "2i", 0.2903, 0.2716, 0.4026], ["C", "2i", 0.3204, 0.1512, 0.1888], ["C", "2i", 0.333, 0.427, 0.317], ["C", "2i", 0.3543, 0.3516, 0.1855], ["O", "2i", 0.1758, 0.6906, 0.0323], ["O", "2i", 0.2136, 0.5856, 0.6046], ["I", "2i", 0.2593, 0.1285, 0.7932]], "relaxed_in": "r²SCAN+rVV10", "before_relaxation": {"source": "a measured one from the Crystallography Open Database", "space_group": "P-1", "cell": {"a": 6.964, "b": 7.474, "c": 10.068, "alpha": 92.97, "beta": 95.94, "gamma": 108.78}, "sites": [["Ru", "2i", 0.0295, 0.2262, 0.2321], ["H", "2i", 0.1579, 0.8192, 0.3037], ["H", "2i", 0.1777, 0.9101, 0.4541], ["H", "2i", 0.2678, 0.2827, 0.4924], ["H", "2i", 0.3119, 0.0747, 0.1151], ["H", "2i", 0.3392, 0.5565, 0.3427], ["H", "2i", 0.3761, 0.4284, 0.1116], ["H", "2i", 0.3768, 0.8982, 0.3928], ["C", "2i", 0.0974, 0.7283, 0.9322], ["C", "2i", 0.1308, 0.665, 0.6712], ["C", "2i", 0.2446, 0.9176, 0.3726], ["C", "2i", 0.2774, 0.109, 0.3222], ["C", "2i", 0.286, 0.2747, 0.4003], ["C", "2i", 0.3118, 0.1591, 0.189], ["C", "2i", 0.3269, 0.429, 0.3163], ["C", "2i", 0.3459, 0.3569, 0.1866], ["O", "2i", 0.1723, 0.696, 0.0303], ["O", "2i", 0.2158, 0.5919, 0.6086], ["I", "2i", 0.2598, 0.1219, 0.7908]]}}, "values": {"formation_energy_eV_per_atom": -0.233, "energy_above_hull_meV_per_atom": 166, "cohesive_energy_eV_per_atom": 5.07, "band_gap_eV": 2.56, "gap_is_direct": true, "least_direct_gap_eV": 2.56, "density_g_per_cm3": 2.58, "volume_Å3_per_atom": 12.32, "magnetic_order": "none", "formation_energy_with_spin_orbit_eV_per_atom": -0.231, "band_gap_with_spin_orbit_eV": 2.46, "least_direct_gap_with_spin_orbit_eV": 2.46, "covalent_groups_of_non_metals_per_formula_unit": {"C6H7": 1, "CO": 2}, "dimensions_of_bonding": 0, "is_polar": false, "nearest_neighbours_Å": {"H–C": 1.08, "C–O": 1.15, "C–C": 1.42, "Ru–C": 1.86, "Ru–I": 2.73}, "neighbours": {"Ru": "7 C (2 at 1.86 and 5 at 2.20 to 2.33 Å, the nearest two 91° apart) and 1 I at 2.73 Å", "H1, H2, H3, H4, H5, H6 and H7": "1 C at 1.08 to 1.09 Å", "C1 and C2": "1 O at 1.15 Å and 1 Ru at 1.86 Å (O–C–Ru 174 to 179°)", "C3": "3 H at 1.09 Å and 1 C at 1.48 Å", "C4": "3 C (1 at 1.42, 1 at 1.44 and 1 at 1.48 Å) and 1 Ru at 2.33 Å", "C5, C6, C7 and C8": "1 H at 1.08 Å, 2 C at 1.42 to 1.44 Å (C–C–C 108°) and 1 Ru at 2.20 to 2.28 Å", "O1 and O2": "1 C at 1.15 Å", "I": "1 Ru at 2.73 Å"}, "shortest_distances_of_other_pairs_Å": {"Ru–O": 3.01}, "lowest_mixture_of_other_formulas": [{"formula": "C", "share_of_atoms": 0.39}, {"formula": "(H3O)I·2H2O", "space_group": "Cc", "share_of_atoms": 0.386, "formation_energy_eV_per_atom": -0.923, "structure_is_by_analogy": true}, {"formula": "CH4", "space_group": "I-43m", "share_of_atoms": 0.153, "formation_energy_eV_per_atom": -0.258, "structure_is_from": "the Materials Project"}, {"formula": "Ru", "share_of_atoms": 0.047}, {"formula": "RuI3", "space_group": "R-3", "share_of_atoms": 0.023, "formation_energy_eV_per_atom": -0.144, "structure_is_from": "Alexandria"}], "energy_above_that_mixture_meV_per_atom": 166}, "measured": ["Measured at 150 K: a = 6.964 Å, b = 7.474 Å, c = 10.068 Å, α = 92.97°, β = 95.94° and γ = 108.78° (Fuller et al., CrystEngComm, 2012; COD 7206912). The relaxed volume is 4.7% smaller. In the measured cell, the relaxed fractional coordinates put every atom but H within 0.10 Å of its measured place, and every H within 0.24 Å. A measured place of H is often rough, above all where it was found with X-rays, which hardly see H and put it too near the atom that it is bonded to.", "Measured: volume 12.93 Å³/atom (150 K, diffraction).", "Measured: volume 13.41 Å³/atom (298 K, diffraction)."], "notes_on_the_results": {"notes": ["The strongest bonds, judged by their lengths, form separate RuH₇C₈O₂I groups, and the shortest contact between those is H–H at 2.30 Å. Between atoms other than H it is O–O at 3.07 Å.", "The formation energy is relative to hcp Ru, H₂ molecules, graphite, O₂ molecules and solid I₂.", "No moments survive from a start with parallel spins.", "The band gap is direct, at the zone-boundary point k = (0, 0, 0.5). The conduction bands are as low at Γ, to within 0.01 eV. Here k is in the reciprocal axes of the conventional cell."]}, "run_times": {"relaxation_and_ground_state": ["The learned potential PET-MAD, first guess at the structure, which DFT may not use (38 atoms): 17 s on 4 vCPUs (Intel Xeon).", "r²SCAN+rVV10 single point, 2 runs (38 atoms): 5 s (18 k-points) and 14 s (24 k-points, spin-polarised) on 16 vCPUs (AMD EPYC).", "r²SCAN+rVV10 relaxation, 2 runs (38 atoms): 19 s (90 k-points, 2 steps) and 29 s (24 k-points, 14 steps) on 16 vCPUs (AMD EPYC).", "r²SCAN+rVV10 single point with band energies, 2 runs (38 atoms, 24 k-points): 12 s (bands at 66 k-points) and 20 s (bands at 109 k-points) on 16 vCPUs (AMD EPYC).", "r²SCAN+rVV10+SOC single point with band energies (38 atoms, 18 k-points, bands at 13 k-points): 18 s on 16 vCPUs (AMD EPYC).", "Together these used 32 vCPU-minutes."]}}